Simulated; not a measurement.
{"material": "LiYCu2P2", "space_group": "P-3m1 (164)", "method": "Plane-wave PAW DFT in our DFT code, on a perfect, fully ordered crystal, which may really be disordered, or stable only at another pressure or temperature. The main method, r²SCAN, relaxed it at 0 K within its space group, and searched its primitive cell for a lower electronic or magnetic state. Its Fermi surface is in r²SCAN, PBEsol, LAK (the meta-GGA of Lebeda, Aschebrock and Kümmel), HSE06 and r²SCAN with spin–orbit coupling, all from that structure and any moments, with no further search. Spin–orbit coupling is left out unless it's named. The interpolated bands were cut into sheets at a row of energies, for a thermal mean at 295 K, and Chambers's formula was summed over the electrons' semiclassical orbits on them, without magnetic breakdown. Except in any section on phonons, the scattering isn't calculated. Every state is assumed to have either the same mean free path λ or the same relaxation time, whose size then cancels from the weak-field Hall coefficient.", "definitions": "The Hall tensor R is that of E = (R B) × J, and is negative for electrons. Its mean is a third of its trace. The Hall density is 1/|eR|, from that mean, and counts the carriers only for a single round pocket. ρλ is the resistivity times an equal path, and its mean is that of the mean conductivity. The Hall mobility is the size of the mean R over the mean resistivity, so in an anisotropic metal it mixes directions. It's left out where the anisotropy is extreme, or puts it above the mobility for every choice of axes. The ballistic conductance is per area of the named plane. x lies along a, y in the plane of a and b, and z at right angles to both.", "tests": "Our tests, as shares of a Hall tensor's largest component (or of 0.5e-10 m³/C, if that is more), for assumed scattering: in the main method, finer meshes and sheets moved about 4,000 metals' tensors at 0 K by a median 0.3%, about one in 100 by over 10%, and the worst by 56%. Our own sum over the triangles stands in for the orbits where the usual sheets failed, where ρλ differs over tenfold between directions, or where the tensors at 0 and 295 K lie very far apart. In PBEsol, VASP with BoltzTraP2 repeated 131 cells of up to 8 atoms within a median 2.5% for equal paths and 5% for equal times, though a tenth were over about 20% off, and the worst 73%. The finer settings moved the mean transverse magnetoresistance at 100 T nm by a median 0.3% of itself and up to 20%, where it's over 0.001%. HSE06's k-mesh is twice as coarse as the others', and neither it nor the phonons' meshes were tested.", "lab_check": "Our Hall coefficients missed their lab check, which was fixed beforehand for equal paths. In 15 nonmagnetic compounds at room temperature, two of them silicides and none an aluminide, the main method's differed from the measured ones by a median 59%, with one sign wrong, and 5 of 14 elements' signs were wrong too. For equal times the compounds' differed by 57%, with no sign wrong. With the phonons' own scattering they differed by 39%, with no sign wrong, in the 14 that gave a value. Most of the measurements are of films or were read off figures, and three doubtful ones were left out. Other studies of three of our worst misses, which we looked for only afterwards, differ from those used by up to tenfold and lie nearer to ours, so these figures may overstate our errors up to twofold.", "doubts": ["Some of these results are doubtful; see the notes after them."], "with_the_phonons'_scattering": "Its phonons weren't calculated, so its stability is unchecked too.", "Hall_coefficient_at_295_K_for_assumed_scattering_1e-10_m3_C": {"r²SCAN": {"equal_mean_free_paths": {"field along a": -40.1, "field along c": 27.0, "mean": -17.7}, "equal_relaxation_times": {"field along a": -34.8, "field along c": 24.4, "mean": -15.1}}, "PBEsol": {"equal_mean_free_paths": {"field along a": -19.5, "field along c": 12.8, "mean": -8.75}, "equal_relaxation_times": {"field along a": -22.7, "field along c": 2.5, "mean": -14.3}}, "LAK": {"equal_mean_free_paths": {"field along a": -47.8, "field along c": 31.5, "mean": -21.4}, "equal_relaxation_times": {"field along a": -39.2, "field along c": 35.0, "mean": -14.5}}, "HSE06": {"equal_mean_free_paths": {"field along a": -86.3, "field along c": 52.0, "mean": -40.2}, "equal_relaxation_times": {"field along a": -66.7, "field along c": 71.5, "mean": -20.7}}, "r²SCAN with spin–orbit coupling": {"equal_mean_free_paths": {"field along a": -40.1, "field along c": 26.6, "mean": -17.8}, "equal_relaxation_times": {"field along a": -35.0, "field along c": 23.9, "mean": -15.4}}}, "its_mean_for_equal_paths": {"sign": "All 5 methods with a value have it negative, though they share that assumption.", "range_across_methods_1e-10_m3_C": 31.4, "as_percent_of_their_mean_size": 150.0}, "from_that_mean": {"r²SCAN": {"sign": "as of electrons", "Hall_density_1e22_per_cm3": 0.352, "Hall_density_per_atom": 0.0527, "Hall_mobility_for_each_nm_of_path_cm2_V_s": 1.95}, "PBEsol": {"sign": "as of electrons", "Hall_density_1e22_per_cm3": 0.713, "Hall_density_per_atom": 0.107, "Hall_mobility_for_each_nm_of_path_cm2_V_s": 1.4}, "LAK": {"sign": "as of electrons", "Hall_density_1e22_per_cm3": 0.292, "Hall_density_per_atom": 0.0437, "Hall_mobility_for_each_nm_of_path_cm2_V_s": 2.1}, "HSE06": {"sign": "as of electrons", "Hall_density_1e22_per_cm3": 0.155, "Hall_density_per_atom": 0.0232, "Hall_mobility_for_each_nm_of_path_cm2_V_s": 2.61}, "r²SCAN with spin–orbit coupling": {"sign": "as of electrons", "Hall_density_1e22_per_cm3": 0.35, "Hall_density_per_atom": 0.0523, "Hall_mobility_for_each_nm_of_path_cm2_V_s": 1.97}}, "by_band_in_r²SCAN_for_equal_paths": {"about": "The bands near the Fermi level, upwards in energy, but for those with next to no part. Two that a screw axis sticks together on a face of the zone count as one.", "bands": [{"percent_of_the_conductivity": 13.7, "part_of_the_mean_Hall_coefficient_1e-10_m3_C": 16.1}, {"percent_of_the_conductivity": 29.7, "part_of_the_mean_Hall_coefficient_1e-10_m3_C": 22.3}, {"percent_of_the_conductivity": 56.6, "part_of_the_mean_Hall_coefficient_1e-10_m3_C": -56.1}]}, "magnetoresistance": {"about": "The rise of the resistivity in a field, in % and to no finer than 0.001, for equal paths. It depends only on the field times the path. A mean is over fields and currents along x, y and z. These values have no lab check.", "transverse_mean": {"r²SCAN": {"100 T nm": 2.2, "1000 T nm": 110.0}, "PBEsol": {"100 T nm": 2.3, "1000 T nm": 89.0}, "LAK": {"100 T nm": 2.2, "1000 T nm": 120.0}, "HSE06": {"100 T nm": 3.1, "1000 T nm": 170.0}, "r²SCAN with spin–orbit coupling": {"100 T nm": 2.1, "1000 T nm": 110.0}}, "longitudinal_mean": {"r²SCAN": {"100 T nm": 0.84, "1000 T nm": 26.0}, "PBEsol": {"100 T nm": 0.95, "1000 T nm": 27.0}, "LAK": {"100 T nm": 0.81, "1000 T nm": 25.0}, "HSE06": {"100 T nm": 1.2, "1000 T nm": 30.0}, "r²SCAN with spin–orbit coupling": {"100 T nm": 0.83, "1000 T nm": 26.0}}, "in_r²SCAN_at_100_T_nm": {"field along x": {"current along x": 0.78, "current along y": 1.8, "current along z": 2.0}, "field along y": {"current along x": 1.8, "current along y": 0.78, "current along z": 2.0}, "field along z": {"current along x": 2.7, "current along y": 2.7, "current along z": 0.98}}}, "Fermi_surface": {"r²SCAN": {"rho_lambda_1e-16_ohm_m2": {"along a": 94.6, "along c": 83.9, "mean": 90.7}, "mean_speed_1e5_m_s": 6.29, "ballistic_conductance_1e15_S_m2": {"(0001)": 0.0879, "(10-10)": 0.0817, "(11-20)": 0.0811, "(10-11)": 0.081}}, "PBEsol": {"rho_lambda_1e-16_ohm_m2": {"along a": 68.1, "along c": 54.0, "mean": 62.7}, "mean_speed_1e5_m_s": 6.52, "ballistic_conductance_1e15_S_m2": {"(0001)": 0.135, "(10-10)": 0.115, "(11-20)": 0.116, "(10-11)": 0.116}}, "LAK": {"rho_lambda_1e-16_ohm_m2": {"along a": 105.0, "along c": 96.9, "mean": 102.0}, "mean_speed_1e5_m_s": 6.02, "ballistic_conductance_1e15_S_m2": {"(0001)": 0.0765, "(10-10)": 0.0734, "(11-20)": 0.0727, "(10-11)": 0.0728}}, "HSE06": {"rho_lambda_1e-16_ohm_m2": {"along a": 157.0, "along c": 148.0, "mean": 154.0}, "mean_speed_1e5_m_s": 5.97, "ballistic_conductance_1e15_S_m2": {"(0001)": 0.0501, "(10-10)": 0.0487, "(11-20)": 0.0482, "(10-11)": 0.0483}}, "r²SCAN with spin–orbit coupling": {"rho_lambda_1e-16_ohm_m2": {"along a": 94.7, "along c": 83.9, "mean": 90.8}, "mean_speed_1e5_m_s": 6.28, "ballistic_conductance_1e15_S_m2": {"(0001)": 0.0879, "(10-10)": 0.0816, "(11-20)": 0.081, "(10-11)": 0.081}}}, "at_0_K": {"Hall_coefficient_1e-10_m3_C": {"r²SCAN": {"equal_mean_free_paths": {"field along a": -41.3, "field along c": 27.8, "mean": -18.3}, "equal_relaxation_times": {"field along a": -35.3, "field along c": 26.2, "mean": -14.8}}, "PBEsol": {"equal_mean_free_paths": {"field along a": -20.6, "field along c": 13.0, "mean": -9.41}, "equal_relaxation_times": {"field along a": -23.6, "field along c": 1.62, "mean": -15.2}}, "LAK": {"equal_mean_free_paths": {"field along a": -48.9, "field along c": 31.9, "mean": -22.0}, "equal_relaxation_times": {"field along a": -39.8, "field along c": 36.8, "mean": -14.3}}, "HSE06": {"equal_mean_free_paths": {"field along a": -88.7, "field along c": 52.1, "mean": -41.8}, "equal_relaxation_times": {"field along a": -68.7, "field along c": 74.8, "mean": -20.9}}, "r²SCAN with spin–orbit coupling": {"equal_mean_free_paths": {"field along a": -41.3, "field along c": 27.4, "mean": -18.4}, "equal_relaxation_times": {"field along a": -35.5, "field along c": 25.8, "mean": -15.1}}}, "largest_change_of_a_component_with_finer_meshes_and_sheets_in_r²SCAN": {"equal_mean_free_paths": {"1e-10_m3_C": 0.069, "percent_of_the_largest_component": 0.2}, "equal_relaxation_times": {"1e-10_m3_C": 0.054, "percent_of_the_largest_component": 0.2}}}, "copper_calculated_likewise": {"Hall_coefficient_at_295_K_1e-10_m3_C": {"with_the_phonons'_scattering": {"r²SCAN": -0.399, "PBEsol": -0.389, "RPBE": -0.477}, "equal_mean_free_paths": {"r²SCAN": -0.357, "PBEsol": -0.358, "LAK": -0.35, "HSE06": -0.375}, "equal_relaxation_times": {"r²SCAN": -0.452, "PBEsol": -0.453, "LAK": -0.444, "HSE06": -0.472}}, "transverse_magnetoresistance_at_100_T_nm_percent": {"r²SCAN": 0.027, "PBEsol": 0.027, "LAK": 0.027, "HSE06": 0.028}}, "structure_in_r²SCAN": {"conventional_cell": {"lengths_A": [3.9623, 3.9623, 6.605], "angles_deg": [90.0, 90.0, 120.0]}, "primitive_vectors_A": [[3.9623, 0.0, 0.0], [-1.9811, 3.4315, 0.0], [0.0, 0.0, 6.605]], "fractional_sites": [["Li", 0.0, 0.0, 0.0], ["Y", 0.0, 0.0, 0.5], ["Cu", 0.3333, 0.6667, 0.1695], ["Cu", 0.6667, 0.3333, 0.8305], ["P", 0.3333, 0.6667, 0.7634], ["P", 0.6667, 0.3333, 0.2366]]}, "notes_on_the_results": {"doubts": ["In HSE06 its Fermi surface is small, so a slight shift of its bands or slight doping could change these values greatly.", "In r²SCAN its bands' parts of the mean Hall coefficient for equal paths nearly cancel, so unequal scattering could change even its sign."]}, "run_times": ["r²SCAN relaxation of the crystal, with a search for lower electronic states, in our DFT code (6 atoms): 95 s on 32 vCPUs (Intel Xeon).", "r²SCAN Fermi sheets at 295 K, with their orbits in a magnetic field, in our DFT code (6 atoms): 86 s on 16 vCPUs (Intel Xeon).", "r²SCAN Fermi sheets at 0 K, with their orbits in a magnetic field, in our DFT code, 2 runs (6 atoms): 11 to 31 s each on 16 vCPUs (Intel Xeon).", "PBEsol Fermi sheets at 295 K, with their orbits in a magnetic field, in our DFT code (6 atoms): 101 s on 16 vCPUs (Intel Xeon).", "PBEsol Fermi sheets at 0 K, with their orbits in a magnetic field, in our DFT code (6 atoms): 22 s on 16 vCPUs (Intel Xeon).", "LAK Fermi sheets at 295 K, with their orbits in a magnetic field, in our DFT code (6 atoms): 32 s on 16 vCPUs (AMD EPYC).", "LAK Fermi sheets at 0 K, with their orbits in a magnetic field, in our DFT code (6 atoms): 25 s on 16 vCPUs (AMD EPYC 9755).", "HSE06 Fermi sheets at 295 K, with their orbits in a magnetic field, in our DFT code (6 atoms): 64 s on 16 vCPUs (Intel Xeon).", "HSE06 Fermi sheets at 0 K, with their orbits in a magnetic field, in our DFT code (6 atoms): 49 s on 16 vCPUs (Intel Xeon).", "r²SCAN with spin–orbit coupling Fermi sheets at 295 K, with their orbits in a magnetic field, in our DFT code (6 atoms): 56 s on 16 vCPUs (Intel Xeon).", "r²SCAN with spin–orbit coupling Fermi sheets at 0 K, with their orbits in a magnetic field, in our DFT code (6 atoms): 86 s on 16 vCPUs (Intel Xeon)."]}